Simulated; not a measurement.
{"material": "amorphous In₅Se₉₅", "family": "infrared chalcogenide glasses", "design": {"base": "Se", "second": "In", "second_percent": 5, "third": null, "third_percent": 0, "fourth": null, "fourth_percent": 0}, "nominal_atomic_percent": {"In": 5.0, "Se": 95.0}, "method": "One cell of this glass, which learned potentials quenched from the melt and DFT then relaxed. One cell's values scatter about the glass's. The melts were cooled under a load, which was chosen to bring six trial glasses near their measured densities. So fast a quench leaves more disorder than a real glass has, and the composition may really crystallise or unmix. VASP then calculated the cells in r²SCAN+rVV10 at one k-point, without spin. A cell counts as relaxed if no force is over 0.15 eV/Å. A learned potential proposes how the ions follow a strain or a field, and directions in which it slides are pinned. That can leave one cell's modulus a fifth too high. The moduli are Voigt's averages, an upper bound. Neighbours are counted within 0.4 Å of the sum of their covalent radii but not across four-membered rings, and their means are over the atoms. The mean bond length averages each kind of bond's median. The formation energy is from the elements' crystals and molecules, whose runs had their own cutoff and k-meshes, with no correction. The electrons' responses are plain r²SCAN's. The spectrum is of independent electrons on a finer mesh, with the empty bands raised by HSE06's shift. Tauc's line is fitted where α is 100,000 to 400,000 per cm. The index is at 1550 nm, from that spectrum alone. The index leaves out the defects' absorption, below the Tauc gap or under 0.25 eV in r²SCAN. A nearly gapless cell's index can be a fifth from the others'.", "check_against_measurements": {"summary": "Against measurements on chalcogenide films and glasses, this method's mean error, and its root-mean-square error in a change, were: density 3% low and 4% (32 cases, and 1 with no value); Young's modulus 14% low and 20% (32 cases); index 7% high and 11% (18 cases); dielectric constant κ 4% high and 24% (8 cases, and 2 with no value); Tauc gap 22% low and 29% (27 cases). Over amorphous materials of all sorts, they were 1% high and 2% for 50 bond lengths, and 1% high and 13% for 53 coordination numbers. Between like materials the Tauc gap did no better than predicting no change. There were too few cases to judge dielectric constant κ. No formation energy or thermal conductivity was compared.", "properties": {"density": {"bar": "met", "least_change_taken_as_resolved": "10%"}, "Young's modulus": {"bar": "missed, with an error in a change of 20%, against a bar of 13% and 44% for predicting no change", "least_change_taken_as_resolved": "22%"}, "refractive index": {"bar": "missed, with an error in a change of 11%, against a bar of 3.5% and 22% for predicting no change", "least_change_taken_as_resolved": "13%"}, "mean bond length": {"bar": "missed, with an error in a change of 2.7% among films, against a bar of 2% and 22% for predicting no change", "least_change_taken_as_resolved": "4%"}, "mean coordination number": {"bar": "missed, with an error in a change of 13% (15% among films), against a bar of 10% and 69% for predicting no change", "least_change_taken_as_resolved": "17%"}}, "failed": {"Tauc gap, between like materials": "an error in a change of 29%, against a bar of 9% and 24% for predicting no change"}}, "atoms_in_the_cell": {"In": 6, "Se": 95}, "density_g_per_cm3": 4.481, "youngs_modulus_gpa": 13.092, "mean_coordination": 2.238, "mean_bond_length_angstrom": 2.44, "formation_energy_ev_per_atom": 0.017, "refractive_index": 2.808, "tauc_gap_ev": 1.191, "bulk_modulus_gpa": 10.899, "shear_modulus_gpa": 5.036, "hse06_gap_between_levels_at_gamma_ev": 0.257, "failures": ["It gave no response to a field. Its gap in r²SCAN is under 0.25 eV, which is too narrow for a finite field."], "structure_from_the_learned_potential": {"cubic_cell_side_angstrom": 14.43, "positions_angstrom": {"In": [[2.224, 14.2, 12.475], [13.55, 1.168, 10.933], [1.484, 9.773, 13.099], [1.543, 3.326, 12.072], [14.133, 1.723, 0.082], [5.272, 13.581, 0.222]], "Se": [[9.946, 10.121, 11.572], [4.841, 0.042, 12.274], [7.537, 5.776, 9.494], [1.289, 13.42, 2.003], [10.531, 10.497, 0.689], [5.468, 0.131, 7.656], [7.499, 12.852, 12.1], [3.906, 8.761, 7.746], [7.779, 7.578, 0.321], [7.581, 7.866, 8.261], [5.246, 5.276, 6.077], [6.107, 11.386, 9.411], [4.286, 2.902, 3.574], [5.758, 2.572, 1.829], [1.046, 5.457, 9.156], [6.504, 0.361, 2.121], [9.315, 13.303, 8.076], [2.322, 5.59, 11.154], [3.591, 9.646, 2.333], [13.316, 13.423, 8.95], [2.913, 5.216, 6.011], [5.705, 8.583, 4.975], [4.061, 14.215, 4.358], [4.113, 7.669, 3.52], [7.164, 11.77, 14.178], [10.778, 13.04, 3.412], [10.158, 3.081, 9.549], [11.941, 10.685, 7.196], [0.216, 8.187, 11.419], [10.518, 8.537, 1.987], [7.671, 5.712, 1.737], [2.159, 6.275, 1.195], [4.382, 12.924, 8.971], [9.802, 1.647, 13.381], [13.708, 7.492, 3.135], [2.135, 3.881, 7.787], [9.438, 11.021, 7.699], [12.359, 0.1, 6.931], [1.09, 12.89, 8.424], [0.095, 9.957, 0.894], [9.516, 11.454, 4.412], [2.647, 0.82, 5.986], [4.465, 11.077, 12.559], [6.761, 10.708, 7.302], [3.959, 8.919, 13.428], [0.716, 1.231, 4.775], [4.436, 5.678, 0.903], [7.914, 6.465, 12.672], [7.197, 3.262, 11.794], [5.693, 2.11, 8.841], [13.842, 12.135, 1.294], [11.939, 4.221, 8.631], [9.662, 4.082, 5.381], [7.498, 8.888, 3.461], [8.751, 2.418, 0.889], [10.14, 5.806, 12.616], [2.446, 11.553, 11.33], [9.753, 12.48, 11.62], [0.351, 7.701, 5.164], [2.542, 10.757, 4.116], [13.371, 3.315, 12.49], [11.696, 9.978, 13.123], [1.664, 1.456, 10.21], [9.71, 4.572, 1.351], [1.051, 10.985, 7.012], [13.362, 6.352, 6.502], [13.475, 10.058, 10.594], [5.156, 5.802, 9.811], [11.631, 4.163, 4.035], [4.285, 11.994, 5.076], [1.207, 4.669, 2.668], [4.732, 5.379, 13.048], [13.745, 13.821, 5.25], [9.483, 7.518, 6.97], [12.512, 9.019, 8.63], [2.836, 12.486, 0.437], [13.699, 3.908, 1.717], [12.17, 0.818, 1.587], [11.976, 9.042, 3.725], [5.701, 3.062, 5.457], [10.654, 7.048, 10.636], [1.544, 8.963, 8.082], [14.069, 13.854, 12.813], [4.977, 2.97, 12.747], [10.14, 0.654, 4.712], [12.615, 5.9, 10.225], [8.46, 14.309, 6.066], [10.998, 0.967, 10.244], [13.433, 4.208, 5.56], [4.719, 8.131, 9.859], [10.925, 14.231, 14.342], [7.429, 1.47, 10.353], [2.307, 2.02, 14.224], [7.573, 11.157, 3.018], [8.778, 6.223, 5.114]]}}, "structure_relaxed_by_dft": {"cubic_cell_side_angstrom": 14.479, "positions_angstrom": {"In": [[2.348, 14.281, 12.335], [13.639, 1.073, 10.916], [1.534, 10.081, 13.246], [1.564, 3.345, 12.058], [14.362, 1.447, 0.053], [5.374, 13.581, 0.077]], "Se": [[9.982, 10.101, 11.612], [5.005, 0.091, 12.215], [7.56, 5.866, 9.57], [1.326, 13.634, 1.829], [10.334, 10.369, 0.797], [5.268, 0.429, 7.621], [7.677, 13.12, 11.923], [3.957, 9.083, 8.138], [7.76, 7.363, 0.536], [7.808, 7.812, 8.17], [5.446, 5.217, 6.055], [6.192, 11.622, 9.336], [4.308, 2.933, 3.492], [5.902, 2.347, 1.904], [1.1, 5.65, 9.096], [6.395, 0.047, 2.248], [9.284, 13.595, 8.092], [2.257, 5.676, 11.167], [3.436, 9.742, 2.405], [13.237, 13.466, 8.943], [3.101, 5.412, 6.012], [5.561, 8.577, 5.132], [3.931, 14.361, 4.374], [3.939, 7.781, 3.629], [7.41, 11.933, 13.939], [10.586, 13.005, 3.35], [10.506, 3.031, 9.256], [12.001, 10.647, 7.261], [0.108, 8.436, 11.691], [10.49, 8.407, 2.09], [7.603, 5.447, 1.912], [1.982, 6.21, 1.116], [4.418, 13.145, 8.911], [9.784, 1.633, 13.379], [13.822, 7.701, 3.175], [2.184, 4.054, 7.712], [9.343, 11.244, 7.817], [12.239, 14.392, 6.793], [0.973, 12.999, 8.412], [0.071, 10.113, 0.985], [9.338, 11.441, 4.404], [2.446, 0.95, 5.925], [4.596, 11.095, 12.342], [6.872, 10.923, 7.235], [4.017, 9.124, 13.553], [0.518, 1.198, 4.636], [4.318, 6.091, 0.794], [7.816, 6.429, 12.856], [7.342, 3.372, 11.818], [5.587, 2.314, 8.958], [13.838, 12.251, 1.438], [12.456, 4.185, 8.904], [9.939, 3.973, 5.629], [7.402, 8.772, 3.666], [8.812, 2.178, 0.986], [10.009, 5.632, 12.673], [2.496, 11.605, 11.247], [9.887, 12.429, 11.303], [0.348, 7.685, 5.259], [2.346, 10.928, 4.112], [13.466, 3.137, 12.602], [11.603, 10.047, 13.32], [1.717, 1.482, 10.16], [9.643, 4.295, 1.634], [1.075, 11.017, 7.103], [13.366, 6.299, 6.516], [13.614, 10.306, 10.67], [5.203, 5.888, 9.604], [11.863, 3.845, 4.226], [4.115, 12.134, 5.094], [1.294, 4.554, 2.704], [4.6, 5.408, 13.046], [13.698, 13.76, 5.158], [9.732, 7.443, 6.939], [12.684, 9.113, 8.754], [2.813, 12.591, 0.316], [13.897, 3.608, 1.801], [12.243, 0.772, 1.516], [11.972, 9.096, 3.761], [5.693, 2.983, 5.429], [10.689, 6.922, 10.751], [1.53, 9.058, 8.269], [14.242, 13.746, 12.767], [5.121, 3.028, 12.833], [10.005, 0.596, 4.596], [12.741, 5.914, 10.62], [8.344, 14.406, 6.043], [10.959, 1.051, 10.511], [13.71, 4.123, 5.691], [4.66, 8.148, 10.149], [11.063, 14.291, 14.231], [7.513, 1.691, 10.214], [2.459, 2.01, 14.155], [7.42, 10.991, 2.981], [9.072, 6.081, 5.109]]}}, "run_times": ["melt and quench on a learned NEP in LAMMPS, and an anneal on PET-MAD-S 1.6, 6 runs (97 to 101 atoms): 632 to 754 s each on 4 vCPUs (Intel Xeon).", "r²SCAN+rVV10 relaxation in VASP, 6 runs (97 to 101 atoms): 517 to 2,934 s each on 16 vCPUs (AMD EPYC, Intel Xeon).", "a step, with no result, 4 runs: 78 to 131 s each on 16 vCPUs (AMD EPYC, Intel Xeon).", "r²SCAN+rVV10 elastic constants in VASP, 6 runs (97 to 101 atoms): 697 to 1,843 s each on 16 vCPUs (AMD EPYC, Intel Xeon).", "HSE06 levels in VASP, 4 runs (97 to 101 atoms): 195 to 1,362 s each on 16 vCPUs (AMD EPYC, Intel Xeon).", "r²SCAN optical spectrum in VASP, 4 runs (97 to 101 atoms): 491 to 1,250 s each on 16 vCPUs (AMD EPYC, Intel Xeon)."]}